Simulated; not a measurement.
{"formula": "K6PuO6", "space_group": "R-3", "property": "refractive index and optical absorption", "method": {"name": "r²SCAN by independent particles, moved to HSE06's gap, without excitons, local fields, phonons or spin–orbit coupling", "program": "dft", "known_error": "In our test on PbTe, whose gap spin–orbit coupling nearly closes, this method falsely made it a solar cell of 28% efficiency."}, "notes": ["Spin–orbit coupling, which is left out, splits a partly filled f shell, and may change the gap and this spectrum markedly.", "The onsets share the error of HSE06's gap. We have no test on such magnets, and in our tests on four magnetic dioxides of actinides HSE06 missed the measured gap by 0.3 eV on average.", "Coordinates of k are in the reciprocal axes of the conventional cell.", "The remaining notes are on the crystal's structure and ground state.", "A partly filled 5f shell has several states in r²SCAN, and a calculation can end in one that is up to 0.1 eV per atom above the lowest, with another gap and another ranking of the magnetic orders.", "r²SCAN puts the filled 5f levels of plutonium too high and the empty ones too low, so the real gap may be much wider than r²SCAN's, as it was by 1.5 to 2 eV in our tests of three dioxides.", "The ground state's two gaps alone don't show whether spin–orbit coupling has inverted the bands.", "With spin–orbit coupling a gap in r²SCAN is usually too narrow, unless the bands are inverted, so it needn't be nearer the real one than the gap without.", "r²SCAN can choose the wrong magnetic order, or give one to a crystal that really has none."], "caution": "Some of these results are doubtful; see the notes after them.", "structure": {"cell": {"a": 10.155, "c": 8.17}, "sites": [["K", "18f", 0.0478, 0.2602, 0.6627], ["Pu", "3a", 0, 0, 0], ["O", "18f", 0.0366, 0.1835, 0.1499]], "relaxed_in": "r²SCAN", "starting_structure": "a guess, made by putting other elements into another crystal's structure, and relaxing or resizing it with learned potentials"}, "values": {"refractive_index_at_long_wavelengths": 1.76, "electronic_permittivity": 3.1, "refractive_index_at_589_nm": 1.81, "refractive_index_at_589_nm_by_polarisation": {"across c": 1.81, "along c": 1.8}, "birefringence_at_long_wavelengths": 0.008, "birefringence_at_589_nm": 0.014, "abbe_number": 20, "onset_of_direct_absorption_at_1_per_μm_eV": 2.77, "onset_above_band_gap_eV": 0.06, "onset_of_direct_absorption_at_10_per_μm_eV": 4.2, "direct_absorption_at_589_nm_per_μm": 0, "efficiency_of_an_ideal_solar_cell_0.5_μm_thick_by_direct_absorption_percent": 1.5}, "ground_state": {"method": "r²SCAN", "program": "dft", "energy_above_hull_meV_per_atom": 0, "magnetic_order": "ferromagnetic", "kind_of_order_is_decided_in_this_method": false}, "notes_on_the_results": {"notes": ["Spin–orbit coupling takes much of r²SCAN's gap, so this spectrum, which lacks it, may be far from the real one.", "Every transition is moved up by 1.79 eV, which makes the least direct gap 2.77 eV, as in HSE06. The band gap in HSE06 is 2.71 eV, and without phonons nothing is absorbed between the two.", "The transition across r²SCAN's least direct gap, at the zone-boundary point k = (0.5, 0.5, 0), is forbidden or nearly so: its Kane energy 2|p|²/m is under 0.01 eV. No transition at that point up to 3.0 eV higher has a mean Kane energy of 1 eV.", "Up to 10 eV, the mean ε₂, smoothed by 0.1 eV, has 6 peaks, of which the lowest in energy and the most prominent are 2.2 at 4.3 eV, 1.9 at 5.0 eV, 4.4 at 6.2 eV and 4.7 at 6.8 eV.", "Sunlight (AM1.5G) offers 3.9 mA/cm² above the band gap of 2.71 eV, of which a film 500 nm thick on a mirror, with no reflection at its front, absorbs 0.7 by direct transitions. With only the radiative loss of a perfect absorber with that gap, a film's efficiency would be 1.5%. That is as uncertain as the absorption near the edge.", "The shift exceeds the gap that it corrects, so the strength of the absorption near the edge is uncertain. Where that absorption is strong, the index is uncertain too, even at long wavelengths. In a magnet one shift for all transitions is crude, and those within an ion's own shell, which colour many such crystals, are missing. With Pu, spin–orbit coupling could lower the edge by anything from almost nothing to about 1.2 eV, and no value from this spectrum is corrected for that. If p, d or f levels of Pu form a band edge, spin–orbit coupling mixes them, which can brighten a weak or forbidden transition, though not one that parity forbids. r²SCAN misplaces the f levels of Pu, so the transitions from or to them are unreliable.", "The remaining notes are on the crystal's structure and ground state.", "The ground state's moments on plutonium are the spins alone, without the orbital moments that spin–orbit coupling brings. The real moments on plutonium, and their order, may be quite different, or they may vanish.", "The magnetic order is undecided, since the lowest states are too close to rank with confidence."]}, "run_times": {"this_property": ["HSE06 single point with band energies, 2 runs (13 atoms, 28 k-points, bands at 3 k-points, spin-polarised): 1.8 to 5.3 min each on 16 vCPUs.", "PBEsol+U single point, 2 runs (13 atoms, 3×3×3 k-mesh, spin-polarised): 12 to 18 s each on 4 vCPUs (Intel Xeon).", "PBEsol+U search for the lowest filling of the orbitals (13 atoms, 3×3×3 k-mesh, spin-polarised, light settings): 4.7 min on 4 vCPUs (Intel Xeon).", "r²SCAN single point with independent-particle optics, 2 runs (13 atoms, 6×6×6 k-mesh, spin-polarised): 42 s (1 k-point for the optics, 31 empty bands) and 3.0 min (60 empty bands, k·p interpolation between the k-points) on 16 vCPUs.", "Together these used 3.2 vCPU-hours."]}}